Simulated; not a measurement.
{"formula": "Ca2Ir3In5", "space_group": "Cmc2_1", "property": "Bader charges", "method": {"name": "r²SCAN, with Bader's analysis of the density", "program": "our DFT code", "known_error": "In our tests on over 100 crystals, our DFT code's and VASP's mean charges of an element differed by 0.01 e in the median, and by about 0.3 e at most, in perchlorates, where our DFT code's match a calculation with all the electrons."}, "notes": ["Sites are numbered by element in the order of the structure's list, and are given only where an element's atoms differ by 0.05 e or more.", "A Bader charge is not an oxidation state: in a salt it's usually smaller, and in an alloy it also counts how the atoms share the space.", "Our own script averages the atoms' charges, and gives any maximum of the density on a bond between two like atoms of a non-metal or metalloid to those atoms.", "Electrons between the atoms, as in an electride, count as an atom's unless the density has a maximum there.", "The values leave out spin–orbit coupling."], "structure": {"cell": {"a": 4.444, "b": 26.326, "c": 7.341}, "sites": [["Ca", "4a", 0, 0.0254, 0], ["Ca", "4a", 0, 0.3257, 0.0789], ["Ir", "4a", 0, 0.1099, 0.755], ["Ir", "4a", 0, 0.2715, 0.5864], ["Ir", "4a", 0, 0.4528, 0.7833], ["In", "4a", 0, 0.0966, 0.3819], ["In", "4a", 0, 0.2068, 0.8784], ["In", "4a", 0, 0.2102, 0.2896], ["In", "4a", 0, 0.3754, 0.5255], ["In", "4a", 0, 0.4487, 0.1681]], "relaxed_in": "r²SCAN", "starting_structure": "a calculated one from the Alexandria database"}, "values": {"mean_charges_e": {"Ca": 1.39, "Ir": -1.52, "In": 0.36}, "charges_of_unlike_sites_e": {"Ir1": -1.55, "Ir2": -1.48, "Ir3": -1.54, "In1": 0.28, "In2": 0.45, "In3": 0.24, "In4": 0.5, "In5": 0.33}, "mean_basin_volumes_Å3": {"Ca": 13.6, "Ir": 27.7, "In": 20.9}}, "ground_state": {"method": "r²SCAN", "program": "our DFT code", "energy_above_hull_meV_per_atom": 43, "magnetic_order": "none"}, "run_times": {"this_property": ["Our DFT code, r²SCAN single point with Bader charges (20 atoms, 288 k-points): 86 s on 16 vCPUs (Intel Xeon)."]}}